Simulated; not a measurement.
{"formula": "CaRhCu", "space_group": "Imma", "property": "electric field gradients and quadrupole couplings", "method": {"name": "r²SCAN", "program": "dft", "known_error": "In our tests on 74 crystals, 83 quadrupole couplings of various elements lay typically 10% from the measured ones, and within 25% four times in five, though small ones can be far off."}, "notes": ["The gradients are for atoms at rest. Vzz is the tensor's principal value of largest size. A coupling is the size of eQVzz/h, for the isotope's tabulated quadrupole moment Q (Stone, IAEA, INDC(NDS)-0833, 2021)."], "caution": "Some of these results are doubtful; see the notes after them.", "structure": {"cell": {"a": 5.101, "b": 5.412, "c": 7.37}, "sites": [["Ca", "4e", 0, 0.25, 0.6271], ["Rh", "4a", 0, 0, 0], ["Cu", "4c", 0.25, 0.25, 0.25]], "relaxed_in": "r²SCAN", "starting_structure": "a calculated one from the Alexandria database"}, "values": {"sites": {"Ca": {"Vzz_1e21_V_per_m2": -0.69, "asymmetry": 0.61, "isotope": "43Ca", "quadrupole_coupling_size_MHz": 0.677, "highest_NQR_line_MHz": 0.139}, "Rh": {"Vzz_1e21_V_per_m2": -7.8, "asymmetry": 0.1}, "Cu": {"Vzz_1e21_V_per_m2": -5.58, "asymmetry": 0.32, "Vzz_axis": "at 42° to its shortest bond (to Cu)", "isotope": "63Cu", "quadrupole_coupling_size_MHz": 29.7, "highest_NQR_line_MHz": 15.1}}}, "ground_state": {"method": "r²SCAN", "program": "dft", "energy_above_hull_meV_per_atom": 0, "magnetic_order": "none"}, "notes_on_the_results": {"notes": ["By Löwdin's projections, Cu's d orbitals hold 9.72 electrons, and dxy + dx²−y² − (dxz + dyz)/2 − dz² is +0.04, with z along the axis of Vzz. These counts move charge from anions to cations, so they compare only between sites with like neighbours, and to about 0.03 electron. A positive imbalance makes Vzz more positive, but uneven p orbitals, which aren't counted, often outweigh it.", "At Ca and Rh, a coarser mesh of k-points may change the gradient by up to a quarter, or by 0.04 × 10²¹ V/m² where it is small."]}, "run_times": {"this_property": ["r²SCAN single point with electric field gradients, 2 runs (6 atoms): 10 s (2,000 k-points) and 16 s (16×16×16 k-mesh) on 16 vCPUs (AMD EPYC).", "r²SCAN single point (6 atoms, 10×10×10 k-mesh): 20 s on 4 vCPUs (AMD EPYC).", "Together these used 8.3 vCPU-minutes."]}}